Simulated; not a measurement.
{"formula": "BaVAsO6", "space_group": "P312", "property": "band gap", "method": {"name": "HSE06, without phonons or spin–orbit coupling, but for the values that name the coupling", "program": "dft", "known_error": "In our tests on 25 oxides of early transition metals to which it gave 2 to 4 eV, HSE06 missed the measured gap, mostly an edge of absorption, by 0.4 eV on average, and was usually too wide."}, "caution": "The crystal's structure or ground state is in some doubt; see the notes after the results.", "values": {"band_gap_eV": 2.93, "gap_type": "direct", "valence_top_at": "Γ", "conduction_bottom_at": "Γ", "least_direct_gap_eV": 2.93, "band_gap_with_spin_orbit_eV": 2.92}, "structure": {"cell": {"a": 4.983, "c": 5.75}, "sites": [["Ba", "1a", 0, 0, 0], ["V", "1d", "1/3", "2/3", 0.5], ["As", "1f", "2/3", "1/3", 0.5], ["O", "6l", 0.3991, 0.0058, 0.6829]], "relaxed_in": "r²SCAN", "starting_structure": "a calculated one from the Alexandria database"}, "ground_state": {"method": "r²SCAN", "program": "dft", "energy_above_hull_meV_per_atom": 83, "band_gap_eV": 1.77, "magnetic_order": "none"}, "notes_on_the_results": {"notes": ["The gap with spin–orbit coupling is HSE06's, less the 0.01 eV that the coupling takes from the gap in r²SCAN on this structure.", "The remaining notes are on the crystal's structure and ground state.", "The crystal lies 83 meV per atom above another structure of this formula, one from the Materials Project in space group P2_1/c."]}, "run_times": {"this_property": ["HSE06 single point with band energies (9 atoms, 81 k-points, bands at 4 k-points): 16 s on 16 vCPUs (AMD EPYC).", "r²SCAN+SOC single point with band energies (9 atoms, 81 k-points, with a search for the band edges over many further k-points): 9 s on 16 vCPUs (AMD EPYC).", "Together these used 6.7 vCPU-minutes.", "Of these, the runs added for a study of the band edges with spin–orbit coupling (methods run: r²SCAN+SOC) used 2.4 vCPU-minutes.", "A calculation may also rest on runs that weren't added for it."]}}